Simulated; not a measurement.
{"formula": "Ag9O2F14", "space_group": "P1", "property": "electric field gradients and quadrupole couplings", "method": {"name": "r²SCAN+rVV10", "program": "dft", "known_error": "In our tests on 74 crystals, none a known magnet or with a U, 83 quadrupole couplings lay typically 10% from the measured ones, but small ones can be far off, and in four salts with nearly degenerate d orbitals Fe's Mössbauer splittings were mostly 1.6 to 3 times too large."}, "notes": ["The gradients are for atoms at rest. Vzz is the tensor's principal value of largest size. A coupling is the size of eQVzz/h, for the isotope's tabulated quadrupole moment Q (Stone, IAEA, INDC(NDS)-0833, 2021). A site's number counts its element's sites in the structure's order.", "The gradients are those of the magnetic state, whose order, uneven filling of the orbitals or slight distortion can give a site a gradient or an asymmetry that the structure's symmetry forbids. Where it makes a site's atoms differ, the largest is given. An NQR line leaves out the hyperfine field of that order, which would split it.", "The remaining notes are on the crystal's structure and ground state.", "Without a U, the gap in r²SCAN+rVV10 of a compound with moments on an open d shell can be several times too narrow.", "r²SCAN+rVV10 can choose the wrong magnetic order, or give one to a crystal that really has none."], "caution": "Some of these results are doubtful; see the notes after them.", "values": {"sites": {"Ag1": {"Vzz_1e21_V_per_m2": -8.09, "asymmetry": 0.41}, "Ag2": {"Vzz_1e21_V_per_m2": -7.63, "asymmetry": 0.66}, "Ag3": {"Vzz_1e21_V_per_m2": -10.5, "asymmetry": 0.88}, "Ag4": {"Vzz_1e21_V_per_m2": -12.8, "asymmetry": 0.38}, "Ag5": {"Vzz_1e21_V_per_m2": -12.1, "asymmetry": 0.77}, "Ag6": {"Vzz_1e21_V_per_m2": -9.36, "asymmetry": 0.39}, "Ag7": {"Vzz_1e21_V_per_m2": -6.52, "asymmetry": 0.53}, "Ag8": {"Vzz_1e21_V_per_m2": -11.2, "asymmetry": 0.9}, "Ag9": {"Vzz_1e21_V_per_m2": -11.1, "asymmetry": 0.85}, "O1": {"Vzz_1e21_V_per_m2": 5.71, "asymmetry": 0.27, "Vzz_axis": "towards a neighbouring Ag", "isotope": "17O", "quadrupole_coupling_size_MHz": 3.54, "highest_NQR_line_MHz": 1.05}, "O2": {"Vzz_1e21_V_per_m2": 3.96, "asymmetry": 0.44, "Vzz_axis": "towards a neighbouring Ag", "isotope": "17O", "quadrupole_coupling_size_MHz": 2.45, "highest_NQR_line_MHz": 0.711}, "F1": {"Vzz_1e21_V_per_m2": 13.3, "asymmetry": 0.23}, "F2": {"Vzz_1e21_V_per_m2": 9.93, "asymmetry": 0.64}, "F3": {"Vzz_1e21_V_per_m2": 11.5, "asymmetry": 0.77}, "F4": {"Vzz_1e21_V_per_m2": -7.88, "asymmetry": 0.15}, "F5": {"Vzz_1e21_V_per_m2": 8.48, "asymmetry": 0.95}, "F6": {"Vzz_1e21_V_per_m2": 10.5, "asymmetry": 0.81}, "F7": {"Vzz_1e21_V_per_m2": 8.8, "asymmetry": 0.96}, "F8": {"Vzz_1e21_V_per_m2": 14.1, "asymmetry": 0.23}, "F9": {"Vzz_1e21_V_per_m2": 15.8, "asymmetry": 0.13}, "F10": {"Vzz_1e21_V_per_m2": 10.8, "asymmetry": 0.77}, "F11": {"Vzz_1e21_V_per_m2": 10.1, "asymmetry": 0.51}, "F12": {"Vzz_1e21_V_per_m2": 10.2, "asymmetry": 0.52}, "F13": {"Vzz_1e21_V_per_m2": 16.5, "asymmetry": 0.13}, "F14": {"Vzz_1e21_V_per_m2": 16.2, "asymmetry": 0.26}}}, "structure": {"cell": {"a": 6.447, "b": 6.586, "c": 9.195, "alpha": 85.54, "beta": 86.96, "gamma": 61.99}, "sites": [["Ag", "1a", 0, 0, 0], ["Ag", "1a", 0.0089, 0.6415, 0.7162], ["Ag", "1a", 0.3111, 0.3824, 0.0046], ["Ag", "1a", 0.3514, 0.0009, 0.6756], ["Ag", "1a", 0.3701, 0.6436, 0.344], ["Ag", "1a", 0.6739, 0.3702, 0.6373], ["Ag", "1a", 0.6866, 0.0269, 0.3494], ["Ag", "1a", 0.7039, 0.6871, 0.0183], ["Ag", "1a", 0.9829, 0.3307, 0.3347], ["O", "1a", 0.0085, 0.7032, 0.9392], ["O", "1a", 0.6671, 0.3338, 0.4103], ["F", "1a", 0.0453, 0.9313, 0.2949], ["F", "1a", 0.2618, 0.3752, 0.2381], ["F", "1a", 0.321, 0.9625, 0.9047], ["F", "1a", 0.3364, 0.3483, 0.7742], ["F", "1a", 0.3474, 0.6621, 0.5735], ["F", "1a", 0.3674, 0.048, 0.4472], ["F", "1a", 0.4228, 0.6413, 0.1137], ["F", "1a", 0.6469, 0.0964, 0.0533], ["F", "1a", 0.6929, 0.5062, 0.8313], ["F", "1a", 0.6971, 0.9425, 0.6599], ["F", "1a", 0.7238, 0.7335, 0.2556], ["F", "1a", 0.9676, 0.2903, 0.0898], ["F", "1a", 0.9859, 0.5189, 0.5185], ["F", "1a", 1, 0.0898, 0.684]], "relaxed_in": "r²SCAN+rVV10", "starting_structure": "a calculated one from the Alexandria database"}, "ground_state": {"method": "r²SCAN+rVV10", "program": "dft", "energy_above_hull_meV_per_atom": 45, "magnetic_order": "ferrimagnetic", "kind_of_order_is_decided_in_this_method": false}, "notes_on_the_results": {"notes": ["By Löwdin's projections, O1's p orbital along the axis of Vzz holds 1.54 electrons, and the two across it 1.67 each on average; O2's p orbital along the axis of Vzz holds 1.56 electrons, and the two across it 1.65 each on average. These counts move charge from anions to cations, so they compare only between sites with like neighbours, and to about 0.03 electron. In our tests an imbalance of under 0.2 electron followed the gradient poorly.", "Where the asymmetry is near 1, Vzz's sign and axis say little.", "The remaining notes are on the crystal's structure and ground state.", "The crystal's relaxation began in space group P-3 with 25 atoms in the primitive cell, and didn't keep that symmetry.", "The crystal's strongest bonds, judged by their lengths, formed layers before its relaxation, and now form a three-dimensional network.", "The magnetic order is undecided, since the lowest states are too close to rank with confidence."]}, "run_times": {"this_property": ["r²SCAN+rVV10 single point with electric field gradients (25 atoms, 294 k-points, spin-polarised): 14 min on 16 vCPUs (Intel Xeon).", "r²SCAN+rVV10 single point (25 atoms, 294 k-points, spin-polarised): 12 min on 16 vCPUs (Intel Xeon).", "Together these used 6.9 vCPU-hours."]}}